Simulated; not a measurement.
{"material": "amorphous SiO₂/largely crystalline HfO₂ with an oxide layer of P", "family": "dipole layers between amorphous silica and largely crystalline hafnia", "design": {"dopant": "P", "codopant": null, "share": 50}, "added_cations_1e14_per_cm2": {"P": 7.26}, "method": "Learned potentials made this structure. NEP89 quenched the two films, and PET-MAD relaxed them, and then, with every mass set to 25 u, melted the middle of the stack at 5000 K, held it at 3200 K for 4.5 ps, cooled it to 1400 K in 9 ps and then to 100 K, and relaxed it. r²SCAN at 500 eV (PAW, Γ point, dipole correction) then relaxed it for up to 12 steps, towards 0.12 eV/Å. Atoms tagged 0 stayed where the potentials put them, and those tagged 2 moved as one body. The undoped stacks' and crystalline oxides' values were calculated beforehand in the DFT code, with the same PAW files. A threshold shift is the vacuum step of a blank, which is the same stack with a layer of HfO₂, less this stack's. In trials with P alone, no chain of bonds joined the silica to the hafnia in 3 of 16 cells. The shift of such a cell is that of two separate faces with the oxide between them, and not of a bonded gate stack.", "check_against_measurements": "This method missed its check: for six elements, differences between mean shifts were 0.32 V off, where 0.25 was allowed and predicting no change gives 0.44. That supports a large change's direction, and not its size. The other quantities are unchecked. No measured shift was compared for P.", "limits": "There is no silicon channel, gate metal or fixed charge, and the layer was put at the interface by hand. The potentials have no explicit long-range electrostatics. PET-MAD's energies favour large dipoles more than r²SCAN's do, so it probably exaggerates differences between layers. The slab's free faces can set its gap. The melt's height is fixed by an assumed volume for each oxide, which the added thickness mostly repeats.", "note": "This is one small glass. Its step scatters from glass to glass by 0.6 to 1.2 V, depending on the layer, so only the mean of many is a prediction. A state's shares are as the DFT code divides it among the atoms, and another division would give other shares.", "zero_of_the_shifts": "The blank only adds HfO₂ to HfO₂, which should shift nothing, yet its vacuum step lies 0.26 ± 0.05 V from that of the stack with no layer, for an unknown cause. So the zero of these shifts is unsure by about that much, and those from the blank were mostly more negative than the measured ones.", "threshold_shift_of_all_cells_V": {"mean": -0.386, "standard_error": 0.126, "cells": 123, "mean_from_the_stack_with_no_layer": -0.117}, "r2SCAN": {"vacuum_step_hafnia_less_silica_eV": -0.192, "slab_gap_eV": 4.054, "highest_filled_state_shares": {"Si": 0.0, "O": 0.95, "Hf": 0.05, "P": 0.0}, "lowest_empty_state_shares": {"Si": 0.0, "O": 0.39, "Hf": 0.6, "P": 0.0}, "threshold_shift_V": -0.66, "largest_force_left_eV_per_angstrom": 0.114, "dopants": {"P": {"effective_coordination_number": 3.92, "oxygen_bond_angstrom": 1.529, "share_of_its_oxygens_on_Si": 0.13, "share_of_its_oxygens_on_Hf": 0.81}}, "Si_O_Si_bridges": 46, "oxygens_on_one_Si": 4, "O_O_bonds": 0}, "structure_from_the_learned_potentials": {"cell_angstrom": [10.5, 10.5, 30.0], "elements": "Si O Si O O O O O O Si O O O O Si Si O Si O Si O O O O Si O Si Si O O Si O O Si Si Si O O O Si O Si O O O Si Si Si Si O O O O O O O O O O O Si Si O O Si O O Si O O O O O O O Hf Hf O O Hf O O O Hf O O Hf O Hf O O Hf O Hf O O Hf Hf O O Hf O O Hf O O O O Hf Hf Hf O O O O O Hf O Hf O O O O O O O O Hf Hf O O O Hf Hf Hf O O O O O O Hf Hf O P P O O P O O O O O O O O O O P O O P O O O O P P P O O", "tags": "0001010000110101000111100111100111110110010100100001100100011101111000111121211111212121212121111122121121212222111221222221121112212212122212221111111111111111111111111111", "positions_angstrom": [[9.522, 5.212, 6.235], [1.116, 10.161, 7.446], [8.882, 2.516, 6.228], [2.648, 9.772, 11.504], [2.77, 6.05, 5.403], [8.256, 3.076, 12.142], [8.828, 3.955, 5.451], [6.67, 3.954, 8.801], [2.35, 8.626, 5.521], [1.227, 9.735, 5.856], [8.58, 8.17, 14.648], [9.679, 5.28, 12.252], [7.623, 1.512, 5.961], [4.208, 8.374, 9.809], [9.323, 7.994, 6.175], [3.389, 4.443, 8.97], [2.025, 3.406, 5.14], [4.542, 7.228, 8.686], [2.175, 1.933, 7.191], [2.973, 0.664, 12.26], [8.411, 1.121, 10.417], [0.878, 1.78, 9.435], [2.726, 1.956, 11.33], [5.944, 7.46, 7.867], [6.15, 8.318, 6.487], [4.436, 0.571, 12.916], [9.46, 6.769, 11.726], [10.496, 8.159, 9.181], [2.891, 0.127, 9.103], [8.635, 5.38, 7.603], [1.447, 2.0, 5.734], [7.325, 9.26, 10.241], [6.978, 0.977, 12.769], [7.402, 8.664, 11.749], [9.465, 3.899, 11.479], [1.543, 2.762, 10.569], [1.71, 0.561, 5.013], [4.243, 3.107, 9.185], [6.023, 8.999, 12.521], [3.375, 7.465, 5.971], [9.518, 6.581, 5.393], [7.449, 1.841, 11.516], [7.717, 8.217, 6.067], [4.282, 5.76, 9.337], [3.365, 7.484, 7.596], [2.111, 4.739, 6.116], [2.829, 9.244, 9.96], [8.258, 4.146, 8.578], [6.875, 0.624, 7.128], [3.033, 4.495, 7.412], [9.944, 7.774, 7.681], [6.106, 2.24, 10.713], [0.347, 3.084, 11.582], [5.924, 9.937, 6.58], [8.842, 2.826, 7.826], [9.872, 9.59, 9.63], [4.935, 7.755, 5.516], [0.576, 4.932, 6.615], [10.242, 9.147, 5.487], [1.583, 8.308, 9.493], [8.416, 10.256, 9.55], [5.766, 2.681, 9.204], [5.98, 1.523, 8.12], [9.985, 7.015, 10.216], [5.863, 10.441, 13.255], [9.044, 4.264, 9.964], [7.853, 7.117, 11.737], [1.67, 0.915, 8.343], [10.326, 1.927, 5.856], [8.086, 10.448, 7.973], [2.101, 4.159, 9.927], [0.01, 9.802, 14.212], [5.194, 8.865, 21.174], [0.992, 2.225, 19.466], [1.403, 4.625, 24.982], [0.352, 2.51, 17.471], [8.408, 6.07, 23.452], [6.382, 1.144, 19.212], [8.346, 0.974, 21.314], [9.486, 7.876, 20.452], [9.71, 3.351, 15.88], [1.775, 0.439, 21.316], [6.651, 2.234, 22.976], [9.831, 2.216, 20.682], [1.396, 2.181, 24.92], [2.268, 3.52, 17.148], [3.151, 3.477, 24.559], [10.129, 4.59, 17.883], [6.653, 3.484, 24.563], [9.491, 4.059, 20.86], [4.906, 9.875, 24.979], [6.539, 0.123, 20.834], [10.15, 7.477, 22.962], [3.215, 9.256, 21.28], [8.785, 2.64, 18.873], [2.794, 6.136, 19.316], [8.305, 7.65, 16.596], [3.396, 9.68, 17.459], [6.656, 10.204, 23.166], [8.408, 9.882, 24.977], [6.852, 2.647, 18.084], [3.156, 4.948, 23.167], [1.512, 5.645, 21.41], [6.429, 7.331, 20.786], [10.152, 10.203, 23.155], [7.078, 1.461, 16.41], [3.15, 2.227, 22.971], [7.729, 8.922, 20.637], [4.906, 0.818, 23.457], [10.156, 8.731, 24.545], [1.403, 0.815, 23.444], [10.144, 2.231, 22.965], [10.068, 9.527, 19.476], [1.736, 8.024, 20.644], [8.244, 6.318, 21.18], [8.404, 2.189, 24.928], [4.906, 6.066, 23.456], [9.274, 5.93, 15.88], [3.157, 8.729, 24.549], [6.666, 7.482, 22.97], [3.159, 7.475, 22.966], [3.158, 10.2, 23.158], [4.9, 4.627, 24.987], [4.047, 7.844, 17.04], [3.503, 10.025, 19.458], [1.405, 7.434, 24.915], [7.456, 9.518, 16.84], [4.544, 4.976, 19.57], [8.564, 4.953, 19.392], [8.415, 7.438, 24.927], [6.655, 4.954, 23.173], [10.015, 0.648, 17.632], [8.404, 0.822, 23.45], [1.405, 6.061, 23.448], [2.957, 1.517, 20.064], [4.898, 2.184, 24.933], [5.006, 5.966, 21.269], [4.911, 7.435, 24.925], [8.405, 4.632, 24.984], [10.154, 4.948, 23.163], [0.241, 6.534, 19.513], [6.661, 8.732, 24.555], [10.151, 3.478, 24.555], [1.406, 9.875, 24.97], [3.448, 2.58, 16.974], [1.631, 6.515, 20.202], [8.61, 9.462, 12.533], [6.581, 4.328, 19.434], [6.505, 0.051, 16.304], [8.397, 6.982, 18.757], [5.189, 10.465, 17.052], [10.25, 7.691, 12.817], [3.443, 2.026, 15.467], [1.473, 9.596, 17.899], [4.638, 0.798, 21.35], [6.358, 7.018, 16.524], [7.795, 4.43, 17.186], [9.923, 8.65, 17.13], [2.779, 10.138, 15.528], [9.559, 8.848, 13.665], [4.855, 2.992, 17.303], [6.137, 10.212, 14.829], [10.476, 9.752, 18.005], [4.649, 5.461, 17.534], [5.558, 7.207, 18.927], [3.73, 3.306, 20.007], [2.042, 1.028, 13.568], [2.241, 0.974, 15.081], [9.218, 4.6, 16.587], [5.165, 6.879, 17.448], [1.049, 1.513, 15.79], [3.06, 1.358, 17.874]]}, "structure_after_r2SCAN": {"cell_angstrom": [10.5, 10.5, 30.0], "elements": "Si O Si O O O O O O Si O O O O Si Si O Si O Si O O O O Si O Si Si O O Si O O Si Si Si O O O Si O Si O O O Si Si Si Si O O O O O O O O O O O Si Si O O Si O O Si O O O O O O O Hf Hf O O Hf O O O Hf O O Hf O Hf O O Hf O Hf O O Hf Hf O O Hf O O Hf O O O O Hf Hf Hf O O O O O Hf O Hf O O O O O O O O Hf Hf O O O Hf Hf Hf O O O O O O Hf Hf O P P O O P O O O O O O O O O O P O O P O O O O P P P O O", "tags": "0001010000110101000111100111100111110110010100100001100100011101111000111121211111212121212121111122121121212222111221222221121112212212122212221111111111111111111111111111", "positions_angstrom": [[9.522, 5.212, 6.235], [1.116, 10.161, 7.446], [8.882, 2.516, 6.228], [2.572, 9.74, 11.49], [2.77, 6.05, 5.403], [8.199, 3.04, 12.16], [8.828, 3.955, 5.451], [6.67, 3.954, 8.801], [2.35, 8.626, 5.521], [1.227, 9.735, 5.856], [8.268, 7.943, 14.592], [9.576, 5.271, 12.25], [7.623, 1.512, 5.961], [4.19, 8.37, 9.805], [9.323, 7.994, 6.175], [3.377, 4.438, 8.975], [2.025, 3.406, 5.14], [4.542, 7.228, 8.686], [2.175, 1.933, 7.191], [2.83, 0.618, 12.294], [8.353, 1.076, 10.465], [0.863, 1.778, 9.427], [2.63, 1.936, 11.388], [5.944, 7.46, 7.867], [6.15, 8.318, 6.487], [4.278, 0.558, 12.975], [9.35, 6.757, 11.72], [10.469, 8.15, 9.196], [2.882, 0.119, 9.107], [8.635, 5.38, 7.603], [1.447, 2.0, 5.734], [7.282, 9.233, 10.195], [6.827, 0.955, 12.789], [7.267, 8.636, 11.703], [9.398, 3.877, 11.496], [1.496, 2.762, 10.579], [1.71, 0.561, 5.013], [4.232, 3.103, 9.175], [5.851, 9.002, 12.385], [3.375, 7.465, 5.971], [9.518, 6.581, 5.393], [7.377, 1.803, 11.554], [7.717, 8.217, 6.067], [4.272, 5.759, 9.333], [3.365, 7.484, 7.596], [2.111, 4.739, 6.116], [2.802, 9.228, 9.954], [8.258, 4.146, 8.578], [6.875, 0.624, 7.128], [3.033, 4.495, 7.412], [9.944, 7.774, 7.681], [6.071, 2.232, 10.709], [0.293, 3.088, 11.583], [5.924, 9.937, 6.58], [8.842, 2.826, 7.826], [9.85, 9.582, 9.646], [4.935, 7.755, 5.516], [0.576, 4.932, 6.615], [10.242, 9.147, 5.487], [1.56, 8.287, 9.478], [8.388, 10.24, 9.557], [5.759, 2.684, 9.202], [5.98, 1.523, 8.12], [9.945, 7.016, 10.236], [5.708, 10.39, 13.224], [9.023, 4.249, 9.97], [7.739, 7.091, 11.668], [1.67, 0.915, 8.343], [10.326, 1.927, 5.856], [8.086, 10.448, 7.973], [2.086, 4.143, 9.929], [-0.331, 9.675, 14.416], [4.599, 8.54, 21.273], [0.475, 1.906, 19.503], [0.85, 4.244, 25.04], [-0.067, 2.236, 17.476], [7.855, 5.689, 23.509], [5.845, 0.775, 19.228], [7.803, 0.617, 21.358], [8.861, 7.56, 20.214], [9.204, 3.01, 15.903], [1.244, 0.074, 21.354], [6.098, 1.853, 23.034], [9.295, 1.868, 20.722], [0.843, 1.801, 24.977], [1.832, 3.263, 17.227], [2.598, 3.096, 24.616], [9.623, 4.257, 17.892], [6.1, 3.103, 24.62], [8.923, 3.706, 20.919], [4.353, 9.495, 25.036], [5.993, -0.203, 20.872], [9.596, 7.096, 23.018], [2.62, 8.906, 21.314], [8.27, 2.291, 18.939], [2.25, 5.769, 19.361], [7.862, 7.348, 16.523], [2.964, 9.438, 17.487], [6.103, 9.823, 23.223], [7.855, 9.501, 25.034], [6.365, 2.309, 18.156], [2.603, 4.567, 23.224], [1.002, 5.27, 21.468], [5.822, 7.014, 20.924], [9.599, 9.822, 23.212], [6.691, 1.185, 16.467], [2.597, 1.846, 23.028], [7.121, 8.592, 20.545], [4.353, 0.438, 23.514], [9.602, 8.35, 24.602], [0.85, 0.435, 23.501], [9.591, 1.85, 23.022], [9.546, 9.248, 19.368], [1.183, 7.656, 20.652], [7.672, 6.011, 21.091], [7.851, 1.808, 24.986], [4.353, 5.686, 23.513], [8.741, 5.568, 15.864], [2.604, 8.348, 24.606], [6.113, 7.101, 23.027], [2.606, 7.095, 23.024], [2.604, 9.819, 23.216], [4.347, 4.247, 25.044], [3.646, 7.609, 17.158], [3.001, 9.711, 19.495], [0.852, 7.053, 24.972], [6.996, 9.207, 16.858], [4.033, 4.638, 19.576], [8.058, 4.61, 19.426], [7.862, 7.057, 24.984], [6.102, 4.574, 23.23], [9.632, 0.367, 17.524], [7.85, 0.442, 23.508], [0.852, 5.681, 23.505], [2.455, 1.194, 20.151], [4.345, 1.804, 24.99], [4.442, 5.595, 21.307], [4.358, 7.054, 24.982], [7.852, 4.252, 25.041], [9.601, 4.568, 23.22], [-0.305, 6.107, 19.584], [6.108, 8.351, 24.612], [9.598, 3.097, 24.612], [0.853, 9.495, 25.027], [3.003, 2.314, 17.051], [1.087, 6.135, 20.259], [8.415, 9.41, 12.589], [6.074, 3.984, 19.465], [6.114, -0.214, 16.291], [8.002, 6.677, 18.602], [4.733, 10.216, 16.908], [10.081, 7.676, 12.853], [3.061, 1.802, 15.536], [1.03, 9.253, 17.873], [4.099, 0.487, 21.399], [5.905, 6.715, 16.547], [7.292, 4.085, 17.226], [9.482, 8.363, 17.034], [2.335, 9.925, 15.55], [9.29, 8.731, 13.747], [4.396, 2.731, 17.419], [5.935, 10.006, 14.768], [10.036, 9.459, 17.915], [4.149, 5.192, 17.543], [5.166, 6.83, 18.983], [3.232, 2.978, 20.056], [1.8, 0.844, 13.551], [1.863, 0.774, 15.084], [8.698, 4.253, 16.603], [4.731, 6.582, 17.5], [0.659, 1.371, 15.719], [2.592, 1.08, 17.922]]}, "run_times": ["melt and quench of 2 cells with the learned potential PET-MAD, 64 runs (172 atoms): 2,562 to 6,478 s each on 4 vCPUs (AMD EPYC, Intel Xeon).", "r²SCAN relaxation, 127 runs (172 atoms): 106 to 929 s each on 16 vCPUs (AMD EPYC, Intel Xeon).", "HSE06 single point, 4 runs (172 atoms): 365 to 768 s each on 16 vCPUs (AMD EPYC, Intel Xeon)."]}